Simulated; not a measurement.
{"formula": "BeZnGe2As4", "space_group": "I-4", "property": "relaxed structure and formation energy", "method": {"name": "r²SCAN", "program": "dft", "known_error": "On compounds other than oxides and halides in our tests, it missed measured formation enthalpies by 0.06 eV per atom and volumes by 1.6% on average. Its competing phases and elements may have used any of our builds. Put on one zero, their energies agreed within 0.13 meV per atom in nine of ten, but about one magnetic run in fifty ended in another state."}, "notes": ["A learned potential took the relaxation's first steps, and DFT finished it. No distortion of lower symmetry was looked for, except any that an order of spins or orbitals brings, so the crystal may be unstable against one.", "The hull is built from a list of measured and predicted phases of these elements, in the same method. Most of those were relaxed by a learned potential and then loosely by DFT, which in a few left the potential's cell as it was.", "A label such as Ge1 counts that element's sites, in the structure's order.", "The formation energy is relative to hcp Be, hcp Zn, diamond Ge and black As (not its usual form).", "Our list of phases has no other structure of this formula, so none was compared."], "values": {"formation_energy_eV_per_atom": -0.227, "energy_above_hull_meV_per_atom": 9, "cohesive_energy_eV_per_atom": 3.29, "band_gap_eV": 0.91, "gap_is_direct": false, "least_direct_gap_eV": 1.18, "density_g_per_cm3": 5.1, "volume_Å3_per_atom": 21.12, "magnetic_order": "none", "dimensions_of_bonding": 3, "is_polar": false, "nearest_neighbours_Å": {"Be–As": 2.28, "Ge–As": 2.43, "Zn–As": 2.43}, "neighbours": {"Be": "4 As at 2.28 Å [BeAs₄ tetrahedron]", "Zn": "4 As at 2.43 Å [ZnAs₄ tetrahedron]", "Ge1": "4 As at 2.45 Å [GeAs₄ tetrahedron, angles 107 to 114°]", "Ge2": "4 As at 2.43 Å [GeAs₄ tetrahedron]", "As": "1 Be at 2.28 Å, 1 Zn at 2.43 Å and 2 Ge at 2.43 and 2.45 Å"}, "shortest_distances_of_other_pairs_Å": {"Be–Zn": 3.91, "Be–Ge": 3.91, "Zn–Ge": 3.91, "Ge–Ge": 3.91}, "lowest_mixture_of_other_formulas": [{"formula": "BeGeAs2", "space_group": "I-42d", "share_of_atoms": 0.5, "formation_energy_eV_per_atom": -0.244, "structure_is_from": "the Materials Project"}, {"formula": "ZnGeAs2", "space_group": "I-42d", "share_of_atoms": 0.5, "formation_energy_eV_per_atom": -0.229, "structure_is_from": "the Materials Project"}], "energy_above_that_mixture_meV_per_atom": 9}, "structure": {"cell": {"a": 5.53, "c": 11.049}, "sites": [["Be", "2a", 0, 0, 0], ["Zn", "2c", 0, 0.5, 0.25], ["Ge", "2b", 0, 0, 0.5], ["Ge", "2d", 0, 0.5, 0.75], ["As", "8g", 0.2363, 0.2369, 0.12]], "relaxed_in": "r²SCAN", "before_relaxation": {"source": "a calculated one from the Open Quantum Materials Database", "space_group": "I-4", "cell": {"a": 5.59, "c": 11.18}, "sites": [["Be", "2a", 0, 0, 0], ["Zn", "2c", 0, 0.5, 0.25], ["Ge", "2b", 0, 0, 0.5], ["Ge", "2d", 0, 0.5, 0.75], ["As", "8g", 0.2343, 0.2356, 0.1195]]}}, "notes_on_the_results": {"notes": ["Through its 4 As, Be shares corners with 4 Zn and 8 Ge. Through its 4 As, Zn shares corners with 4 Be and 8 Ge. Through its 4 As, each Ge shares corners with 4 Be, 4 Zn and 4 Ge (Ge–As–Ge 106°).", "No moments survive from a start with parallel spins.", "The band gap is indirect, from Γ to the zone-boundary point k = (0.5, 0.5, 0). The least direct gap lies at Γ. Here k is in the reciprocal axes of the conventional cell.", "At its size, the gap in r²SCAN is typically 20 to 40% too narrow, by our tests, and can be under half the real one."]}, "run_times": {"relaxation_and_ground_state": ["The learned potential PET-MAD, first guess at the structure, which DFT may not use (8 atoms): 12 s on 4 vCPUs (AMD EPYC).", "r²SCAN single point, 3 runs (8 atoms): from 15 s (4×4×4 k-mesh, spin-polarised) to 15 s (245 k-points) on 4 vCPUs, summing to 45 s.", "r²SCAN relaxation (8 atoms, 128 k-points, 5 steps): 17 s on 4 vCPUs (AMD EPYC).", "r²SCAN single point with band energies, 4 runs (8 atoms, 4×4×4 k-mesh): from 8 s (bands at 15 k-points) to 18 s (bands at 81 k-points) on 4 vCPUs, summing to 45 s.", "Together these used 7.9 vCPU-minutes."]}}